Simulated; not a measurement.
{"series": "on bare β-Si₃N₄(0001): MMe₃ dissociates at its bond to Me", "what_changes": "the central atom M", "about": "These values are gathered from the members' own records, and the series may have further members that aren't given here. A pair of members is compared in the methods that have both. The methods disagree on it if two put it in opposite orders, each by more than any stated margin, and it's otherwise too close to tell if one is within that margin. Signs are counted likewise. A percentage is null where the mean size is within the margin. Agreement between methods doesn't show that they're right.", "quantities": [{"quantity": "the largest rise on the whole way from the reactants to the products, any desorption included, in eV", "methods_and_checks": ["Plane-wave PAW DFT on slabs in VASP 6.6.1, with no zero-point terms. A learned potential proposed the structures, r²SCAN+rVV10 converged them, and any other method is a single point on those. This sort of step missed our check against measurements. Against 2 measured activation energies of water's and methanol's sticking on Si(001), with zero-point terms added, r²SCAN+rVV10 was off by 0.45 eV on average (123% of their mean size), and too low in each. On the same structures the error was 0.27 eV (74%) in HSE06-D3(BJ), 0.33 eV (92%) in rev-vdW-DF2, 0.15 eV (40%) in RPBE. An apparent activation energy of sticking is only a rough measure of the saddle's energy from the gas. No precursor was checked. These checks, and any counts of repeated searches, are from calculations in our DFT code, another code. On our DFT code's structures for 81 cases, VASP's barriers and energies differed from that code's by a mean 0.016 eV in r²SCAN+rVV10 (1.4% of their mean size), by 0.009 eV or less in HSE06-D3(BJ) and RPBE (under 1%), and by 0.031 eV in rev-vdW-DF2 (3%). In the 38 quickest of 64 cases that were repeated whole, r²SCAN+rVV10's values differed by a median 0.013 eV (1%). But three of those searches ended with another path or site, and had values up to fourfold, or 1.5 eV, apart. RPBE has no dispersion term, so can put a state that dispersion binds, as it does a large adsorbed molecule, far too high. The methods' agreement is therefore also counted without it."], "members": [{"member": "Al (monomer)", "note": "A path with no barrier was found. The rise from the adsorbed complex is unknown."}, {"member": "Ga", "note": "No saddle was found. Its own record lists a doubt.", "r²SCAN+rVV10": 0.0}, {"member": "In", "note": "No saddle was found. Its own record lists a doubt.", "r²SCAN+rVV10": 0.0}]}]}